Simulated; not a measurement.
{"formula": "Pb2US4Br", "space_group": "C2/m", "property": "magnetic ordering temperature, exchange couplings and magnons", "method": {"name": "r²SCAN+rVV10 fit to collinear orders' energies, with a classical Monte Carlo", "program": "The DFT code and UppASD 6.0.2", "known_error": "Our tests had too few crystals with such spins to give its error."}, "notes": ["The couplings are from the energies of collinear orders, with the relaxed crystal held. 14 runs were made, in cells of up to 32 atoms. The k-meshes have 12 to 36 points.", "The Curie–Weiss temperature is much rougher than an ordering temperature, and can have the wrong sign where couplings compete.", "With the same couplings, quantum spins S would have mean-field and Curie–Weiss temperatures (S + 1)/S times as large as these classical ones.", "The remaining notes are on the crystal's structure and ground state.", "A partly filled 5f shell has several states in r²SCAN, and a calculation can end in one that is up to 0.1 eV per atom above the lowest, with another gap and another ranking of the magnetic orders.", "The ground state's moments on uranium are the spins alone, without the orbital moments that spin–orbit coupling brings. The real moments on uranium, and their order, may be quite different, or they may vanish.", "r²SCAN puts the filled 5f levels of uranium too high and the empty ones too low, so the real gap may be much wider than r²SCAN's.", "With spin–orbit coupling a gap in r²SCAN+rVV10 is usually too narrow, so it needn't be nearer the real one than the gap without.", "r²SCAN+rVV10 can choose the wrong magnetic order, or give one to a crystal that really has none."], "caution": "Some of these results are doubtful; see the notes after them.", "structure": {"cell": {"a": 12.94, "b": 4.077, "c": 8.981, "beta": 117.4}, "sites": [["Pb", "4i", 0.2014, 0, 0.6954], ["U", "2a", 0, 0, 0], ["S", "4i", 0.1511, 0, 0.3125], ["S", "4i", 0.3857, 0, 0.047], ["Br", "2d", 0, 0.5, 0.5]], "relaxed_in": "r²SCAN+rVV10", "starting_structure": "a calculated one from the Alexandria database"}, "values": {"neel_temperature_K": null}, "ground_state": {"method": "r²SCAN+rVV10", "program": "dft", "energy_above_hull_meV_per_atom": 15, "magnetic_order": "antiferromagnetic"}, "notes_on_the_results": {"notes": ["Because of the f moments of U, none of the figures below is given as a value.", "They are fitted to E = −Σ J e·e over pairs of unit vectors, so a positive J favours parallel spins. There are 4 couplings, out to 8.6 Å, which take in those of longer bonds. Of the couplings, 1 is too small to tell from none, and taken as none. The fit misses the energies by 0.04 meV per spin, where those energies span 5.4 meV per spin. The spins are U 1.0 μB, by the orders' net moments. Spin–orbit coupling is left out, and the functional describes the f moments of U badly, so what follows may be far from the truth.", "The chief couplings in meV, each with the first atom's number of such neighbours and how their spins lie: U–U −2.68 (2 at 4.08 Å, opposed), +0.03 (4 at 6.78 Å, half opposed), −0.18 (2 at 8.15 Å, parallel).", "All of one atom's couplings add up to: U +5.00 meV. In such a sum each counts as positive where it favours this order. In the model, parallel spins lie 5.3 meV per spin above this order, with the structure held.", "In the model this order is stable against every small turn, so no spiral, canting or other order lies lower.", "In a classical Monte Carlo (UppASD) it orders at 0.60 K, against 19 K in mean field. Its couplings of over a twentieth of the strongest join the spins only into chains. The Monte Carlo's figure then rests on what little holds the order together, and on the shape of the sample that was simulated, so it isn't given as a value. Whether and where the real crystal orders would also depend on quantum fluctuations and on the anisotropy, which is left out. The Curie–Weiss temperature is −22 K for these classical spins.", "Magnons, by UppASD's linear spin-wave theory without anisotropy: their band is 9.4 meV wide, and long waves travel at 5.7 km/s in the fastest direction. The long waves' speed in the slowest direction couldn't be settled.", "The remaining notes are on the crystal's structure and ground state.", "The crystal's strongest bonds, judged by their lengths, formed layers before its relaxation, and now form a three-dimensional network."]}, "run_times": {"this_property": ["r²SCAN+rVV10 single point, 12 runs (spin-polarised): from 6 s (16 atoms, 36 k-points) to 40 s (32 atoms, 18 k-points) on 16 vCPUs, summing to 3.3 min.", "r²SCAN+rVV10 single point, 2 runs (16 atoms, 24 k-points, spin-polarised): 38 to 57 s each on 4 vCPUs (Intel Xeon).", "UppASD, classical Heisenberg Monte Carlo temperature scan with the model's ground state and spin waves (2 spins and 8 couplings per cell, supercells of some thousands of spins): 25 s on 16 vCPUs (AMD EPYC).", "Together these used 66 vCPU-minutes."]}}